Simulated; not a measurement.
{"formula": "RbTlW2O8", "space_group": "P-3m1", "property": "band gap", "method": {"name": "HSE06, without phonons or spin–orbit coupling, but for the values that name the coupling", "program": "dft"}, "notes": ["The change that spin–orbit coupling makes to the gap is from HSE06 made self-consistent with it."], "caution": "The crystal's structure or ground state is in some doubt; see the notes after the results.", "values": {"band_gap_eV": 4.85, "gap_type": "indirect, but nearly direct", "valence_top_at": "M", "conduction_bottom_at": "A", "least_direct_gap_eV": 4.86, "least_direct_gap_at": "A", "band_gap_with_spin_orbit_eV": 4.85, "gap_type_with_spin_orbit": "direct, or nearly so", "least_direct_gap_with_spin_orbit_eV": 4.85}, "structure": {"cell": {"a": 5.951, "c": 7.659}, "sites": [["Rb", "1a", 0, 0, 0], ["Tl", "1b", 0, 0, 0.5], ["W", "2d", "1/3", "2/3", 0.2488], ["O", "2d", "1/3", "2/3", 0.0221], ["O", "6i", 0.1683, 0.8317, 0.3208]], "relaxed_in": "r²SCAN", "starting_structure": "a calculated one from the Open Quantum Materials Database"}, "ground_state": {"method": "r²SCAN", "program": "dft", "energy_above_hull_meV_per_atom": 59, "band_gap_eV": 3.75, "band_gap_with_spin_orbit_eV": 3.76, "magnetic_order": "none"}, "notes_on_the_results": {"notes": ["The remaining notes are on the crystal's structure and ground state.", "Another structure of this formula, one built by analogy with a form of RbNdW₂O₈, in space group C2/c, lies 57 meV per atom below the crystal."], "on_the_method": {"known_error": "In our tests on 35 oxides of early transition metals to which it gave over 4 eV, HSE06's gap was always wider than the measured one, mostly an edge of absorption, by 1.0 eV on average."}}, "run_times": {"this_property": ["HSE06 single point with band energies, 2 runs (12 atoms): 12 s (18 k-points, bands at 1 k-point) and 14 s (36 k-points, bands at 3 k-points) on 16 vCPUs (Intel Xeon).", "HSE06+SOC single point with band energies (12 atoms, 18 k-points, bands at 1 k-point): 73 s on 16 vCPUs (Intel Xeon).", "Together these used 26 vCPU-minutes."]}}